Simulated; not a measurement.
{"formula": "Sc6IrSb2", "space_group": "P-62m", "property": "Mössbauer parameters", "of": {"nucleus": "121Sb"}, "method": {"name": "r²SCAN", "program": "dft", "known_error": "In our tests its isomer shifts missed 16 measured ones by 0.5 mm/s on average, and its quadrupole couplings missed 83 measured ones of various elements, three of them Sb's, by 10% in the median."}, "notes": ["The parameters are for atoms at rest. Velocities are for the γ ray of 37.13 keV. The coupling is eQVzz, for the ground level's tabulated quadrupole moment Q of −543 mb (Stone, IAEA, INDC(NDS)-0833, 2021).", "The hyperfine field rests on the calculated magnetic order, leaves out its orbital and dipolar parts, and isn't given as a value. At Sb in Pd₂MnSb it was 15% too large (Phys. Rev. C 13, OSTI 7362589).", "The isomer shift is against InSb, from the density at the nucleus by a straight line that is fitted to the measured shifts of 16 sites. In our tests that line put InSb itself at +0.47 mm/s, and not at zero. How well it ranks similar crystals hasn't been tested.", "Spin–orbit coupling is left out, which can move the gradients at and beside Ir and Sb. In our tests it moved some heavy elements' by next to nothing, and Bi's in Bi₂Se₃ by over half.", "The gradients are those of the magnetic state, whose order, uneven filling of the orbitals or slight distortion can give a site a gradient or an asymmetry that the structure's symmetry forbids."], "caution": "The crystal's structure or ground state is in some doubt; see the notes after the results.", "values": {"sites": {"Sb": {"isomer_shift_mm_per_s": 1.82, "quadrupole_coupling_mm_per_s": 0.24, "Vzz_1e21_V_per_m2": -0.54, "asymmetry": 0, "Vzz_axis": "along c", "contact_hyperfine_field_T": null}}}, "structure": {"cell": {"a": 7.682, "c": 3.946}, "sites": [["Sc", "3f", 0.3928, 0, 0], ["Sc", "3g", 0.7611, 0, 0.5], ["Ir", "1a", 0, 0, 0], ["Sb", "2d", "1/3", "2/3", 0.5]], "relaxed_in": "r²SCAN", "starting_structure": "a calculated one, made by putting other elements into a structure from the Materials Project or the Crystallography Open Database and relaxing it with the learned potential PET-OMat"}, "ground_state": {"method": "r²SCAN", "program": "dft", "energy_above_hull_meV_per_atom": 5, "magnetic_order": "ferromagnetic", "kind_of_order_is_decided_in_this_method": false}, "notes_on_the_results": {"notes": ["At Sb the calculation gives a contact hyperfine field of −1.6 T, counted as positive along the crystal's net spin moment.", "By Löwdin's projections, Sb's valence shell holds 1.58 s and 4.14 p electrons, of which the p orbital along the axis of Vzz holds 1.38 electrons, and the two across it 1.38 each on average. These counts move charge from anions to cations, so they compare only between sites with like neighbours, and to about 0.03 electron. In our tests an imbalance of under 0.2 electron followed the gradient poorly. In a few test crystals an s electron was worth about −19 mm/s of shift, and a p electron +1.", "The remaining notes are on the crystal's structure and ground state.", "The magnetic order is undecided, since the lowest states are too close to rank with confidence. DFT often gives a metal weak moments that the real one lacks, so this one's may not be real."]}, "run_times": {"this_property": ["r²SCAN single point with electric field gradients, 2 runs (9 atoms, spin-polarised): 68 s (1,296 k-points) and 1.9 min (2,541 k-points) on 16 vCPUs (AMD EPYC).", "r²SCAN single point (9 atoms, 624 k-points, spin-polarised): 3.1 min on 4 vCPUs (AMD EPYC).", "Together these used 60 vCPU-minutes."]}}